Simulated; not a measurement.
{"formula": "Nb3Ru4Zn", "space_group": "I4/mmm", "property": "electric field gradients and quadrupole couplings", "method": {"name": "r²SCAN", "program": "dft", "known_error": "In our tests on 74 crystals, 83 quadrupole couplings of various elements lay typically 10% from the measured ones, and within 25% four times in five, though small ones can be far off."}, "notes": ["The gradients are for atoms at rest. Vzz is the tensor's principal value of largest size. A coupling is the size of eQVzz/h, for the isotope's tabulated quadrupole moment Q (Stone, IAEA, INDC(NDS)-0833, 2021). A site's number counts its element's sites in the structure's order."], "caution": "Some of these results are doubtful; see the notes after them.", "structure": {"cell": {"a": 4.407, "c": 12.457}, "sites": [["Nb", "2a", 0, 0, 0], ["Nb", "4e", 0, 0, 0.2561], ["Ru", "8g", 0, 0.5, 0.1238], ["Zn", "2b", 0, 0, 0.5]], "relaxed_in": "r²SCAN", "starting_structure": "a guess, made by putting other elements into another crystal's structure, and relaxing or resizing it with learned potentials"}, "values": {"sites": {"Nb1": {"Vzz_1e21_V_per_m2": -4.79, "asymmetry": 0.0, "Vzz_axis": "along c", "isotope": "93Nb", "quadrupole_coupling_size_MHz": 37.1, "highest_NQR_line_MHz": 6.18}, "Nb2": {"Vzz_1e21_V_per_m2": 3.4, "asymmetry": 0.0, "Vzz_axis": "along c", "isotope": "93Nb", "quadrupole_coupling_size_MHz": 26.3, "highest_NQR_line_MHz": 4.39}, "Ru": {"Vzz_1e21_V_per_m2": 1.56, "asymmetry": 0.25, "isotope": "101Ru", "quadrupole_coupling_size_MHz": 17.3, "highest_NQR_line_MHz": 5.13}, "Zn": {"Vzz_1e21_V_per_m2": -0.13, "asymmetry": 0.0, "isotope": "67Zn", "quadrupole_coupling_size_MHz": 0.396, "highest_NQR_line_MHz": 0.119}}}, "ground_state": {"method": "r²SCAN", "program": "dft", "energy_above_hull_meV_per_atom": 0, "magnetic_order": "none"}, "notes_on_the_results": {"notes": ["By Löwdin's projections, Nb1's d orbitals hold 4.19 electrons, and dxy + dx²−y² − (dxz + dyz)/2 − dz² is −0.16, with z along the axis of Vzz; Nb2's d orbitals hold 4.13 electrons, and dxy + dx²−y² − (dxz + dyz)/2 − dz² is +0.10, with z along the axis of Vzz. These counts move charge from anions to cations, so they compare only between sites with like neighbours, and to about 0.03 electron. A positive imbalance makes Vzz more positive, but uneven p orbitals, which aren't counted, often outweigh it.", "At Ru and Zn, a coarser mesh of k-points may change the gradient by up to a quarter, or by 0.04 × 10²¹ V/m² where it is small.", "The remaining notes are on the crystal's structure and ground state.", "Learned potentials relaxed some other structures of this formula and put them higher, and DFT didn't calculate them, so one may still be lower."]}, "run_times": {"this_property": ["r²SCAN single point with electric field gradients (8 atoms, 4,000 k-points): 16 s on 16 vCPUs (AMD EPYC).", "r²SCAN single point with electric field gradients (8 atoms, 1,600 k-points): 28 s on 4 vCPUs (AMD EPYC).", "r²SCAN single point (8 atoms, 800 k-points): 20 s on 4 vCPUs (AMD EPYC).", "Together these used 7.5 vCPU-minutes."]}}